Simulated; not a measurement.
{"formula": "Ni2Cu2Ga", "space_group": "C2/m", "property": "relaxed structure and formation energy", "method": {"name": "r²SCAN", "program": "dft", "known_error": "On alloys and other crystals with few anions or none in our tests, it missed measured formation enthalpies by 0.05 eV per atom and volumes by 1.5% on average. Its competing phases and elements may have used any of our builds. Put on one zero, their energies agreed within 0.13 meV per atom in nine of ten, but about one magnetic run in fifty ended in another state."}, "notes": ["A learned potential took the relaxation's first steps, and DFT finished it. No distortion of lower symmetry was looked for, except any that an order of spins or orbitals brings, so the crystal may be unstable against one.", "The hull is built from a list of measured and predicted phases of these elements, in the same method. Most of those were relaxed by a learned potential and then loosely by DFT, which in a few left the potential's cell as it was.", "In our tests the cohesive energies of 22 transition metals missed by 0.4 eV per atom on average, and a compound carries its elements' errors in proportion.", "The states at the Fermi level are averaged over about 0.1 eV.", "The formation energy is relative to ferromagnetic fcc Ni, fcc Cu and α-Ga.", "Our list of phases has no other structure of this formula, so none was compared."], "values": {"formation_energy_eV_per_atom": -0.133, "energy_above_hull_meV_per_atom": 75, "cohesive_energy_eV_per_atom": 4.12, "band_gap_eV": 0.0, "states_at_fermi_level_per_eV_per_atom": 0.53, "unenhanced_sommerfeld_coefficient_mJ_per_K2_per_mol_of_atoms": 1.24, "density_g_per_cm3": 9.15, "volume_Å3_per_atom": 11.4, "magnetic_order": "none", "dimensions_of_bonding": 3, "is_polar": false, "nearest_neighbours_Å": {"Cu–Cu": 2.44, "Ni–Ga": 2.48}, "neighbours": {"Ni": "3 Ga (2 at 2.48 and 1 at 2.52 Å), 6 Cu at 2.50 to 2.56 Å and 3 Ni (1 at 2.55 and 2 at 2.57 Å) [cuboctahedron]", "Cu": "3 Cu (1 at 2.44 and 2 at 2.52 Å), 6 Ni at 2.50 to 2.56 Å and 3 Ga (1 at 2.51 and 2 at 2.60 Å) [cuboctahedron]", "Ga": "6 Ni (4 at 2.48 and 2 at 2.52 Å) and 6 Cu (2 at 2.51 and 4 at 2.60 Å) [cuboctahedron]"}, "shortest_distances_of_other_pairs_Å": {"Ga–Ga": 3.62}, "lowest_mixture_of_other_formulas": [{"formula": "Ni2CuGa", "space_group": "I4/mmm", "share_of_atoms": 0.8, "formation_energy_eV_per_atom": -0.26, "structure_is_from": "our own calculations"}, {"formula": "Cu", "share_of_atoms": 0.2}], "energy_above_that_mixture_meV_per_atom": 75}, "structure": {"cell": {"a": 7.767, "b": 3.623, "c": 5.476, "beta": 132.28}, "sites": [["Ni", "4i", 0.4005, 0, 0.1969], ["Cu", "4i", 0.1946, 0, 0.5968], ["Ga", "2a", 0, 0, 0]], "relaxed_in": "r²SCAN", "before_relaxation": {"source": "a calculated one from the Alexandria database", "space_group": "C2/m", "cell": {"a": 7.905, "b": 3.651, "c": 5.587, "beta": 132.63}, "sites": [["Ni", "4i", 0.4004, 0, 0.197], ["Cu", "4i", 0.1946, 0, 0.5969], ["Ga", "2a", 0, 0, 0]]}}, "notes_on_the_results": {"notes": ["No lower state came from starting with parallel or opposed spins."]}, "run_times": {"relaxation_and_ground_state": ["The learned potential PET-OMat, first guess at the structure, which DFT may not use (5 atoms): 8 s on 4 vCPUs (Intel Xeon).", "r²SCAN single point, 9 runs (5 atoms): from 11 s (160 k-points, spin-polarised) to 48 s (560 k-points, spin-polarised, light settings) on 4 vCPUs (Intel Xeon), summing to 3.0 min.", "r²SCAN single point, 4 runs (10 atoms, spin-polarised, light settings): from 14 s (280 k-points) to 36 s (300 k-points) on 16 vCPUs (Intel Xeon), summing to 84 s.", "r²SCAN relaxation (5 atoms, 700 k-points, 6 steps): 10 s on 16 vCPUs (Intel Xeon).", "r²SCAN single point with band energies (5 atoms, 864 k-points, bands at 938 k-points): 11 s on 16 vCPUs (Intel Xeon).", "Together these used 41 vCPU-minutes."]}}